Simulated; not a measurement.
{"material": "amorphous As₇S₆₉Se₂₄", "nominal_atomic_percent": {"As": 7.0, "S": 69.0, "Se": 24.0}, "how_its_cells_were_made": "A learned potential (a NEP) cooled 6 melts of about 100 atoms (starting temperature 1200 K) at 0.7 K/ps, under 0.3 GPa, and another, PET-MAD, annealed them. VASP, in r²SCAN+rVV10 without spin, then relaxed each glass's atoms and volume at 0 K. The melts were cooled under a load, which was chosen to bring six trial glasses near their measured densities. So fast a quench leaves more disorder than a real glass has, and the composition may really crystallise or unmix.", "cell": "Number 5 of 6. One cell's values scatter about the glass's.", "atoms_in_the_cell": {"As": 6, "S": 68, "Se": 24}, "structure": {"method": "A learned potential's quench, last relaxed in r²SCAN+rVV10 by our DFT code.", "cubic_cell_side_angstrom": 14.008, "positions_angstrom": {"As": [[5.05, 6.51, 10.39], [9.75, 4.26, 11.48], [6.4, 6.97, 6.66], [1.48, 0.2, 3.97], [2.48, 4.5, 3.32], [1.25, 10.6, 10.79]], "S": [[5.31, 7.13, 13.39], [2.22, 7.2, 12.21], [2.39, 9.53, 7.49], [0.21, 11.67, 12.51], [8.0, 3.03, 12.18], [10.01, 12.42, 1.53], [3.66, 13.81, 3.38], [2.81, 7.15, 10.21], [1.49, 9.51, 3.8], [9.04, 11.67, 5.83], [13.99, 2.71, 0.31], [9.34, 1.78, 8.94], [10.4, 10.76, 2.67], [4.23, 4.89, 4.67], [8.21, 8.26, 7.17], [3.53, 12.65, 6.2], [3.3, 11.84, 13.52], [5.5, 6.21, 3.62], [12.14, 8.93, 4.64], [1.57, 12.28, 9.29], [6.73, 11.28, 11.3], [13.16, 13.74, 1.63], [4.82, 5.44, 12.42], [9.9, 3.77, 4.28], [9.1, 8.72, 13.74], [13.28, 9.89, 9.82], [6.87, 2.98, 2.35], [6.43, 2.09, 6.8], [8.46, 7.91, 1.43], [11.97, 2.52, 13.99], [6.4, 0.34, 5.75], [11.32, 7.09, 4.9], [4.1, 12.03, 4.32], [5.77, 10.53, 7.09], [9.86, 3.72, 9.14], [5.89, 9.51, 5.4], [4.94, 4.93, 8.76], [6.86, 5.19, 8.08], [9.33, 7.45, 10.41], [3.92, 0.79, 9.18], [8.0, 0.45, 4.43], [8.18, 11.18, 9.85], [10.05, 3.09, 6.07], [0.9, 1.85, 7.05], [1.98, 7.77, 6.56], [12.4, 6.07, 6.35], [2.73, 6.15, 1.79], [0.22, 12.6, 2.97], [11.85, 3.55, 3.24], [11.11, 7.74, 13.52], [2.58, 2.7, 6.67], [3.45, 8.38, 13.23], [2.58, 7.98, 4.6], [13.13, 3.24, 4.75], [13.34, 4.96, 9.48], [8.14, 6.05, 11.26], [13.64, 8.1, 8.99], [13.09, 6.63, 10.49], [11.21, 6.56, 1.11], [10.39, 10.72, 7.03], [10.89, 12.87, 11.14], [12.58, 13.1, 10.03], [1.48, 10.99, 13.97], [7.21, 6.04, 4.69], [7.19, 13.96, 13.32], [1.53, 12.9, 5.87], [6.21, 13.25, 11.65], [13.89, 5.11, 5.33]], "Se": [[9.69, 7.06, 8.25], [4.37, 9.44, 8.5], [13.59, 8.8, 2.94], [9.01, 1.06, 12.71], [3.21, 2.62, 1.96], [0.64, 4.59, 13.36], [0.62, 6.13, 1.14], [12.08, 13.68, 7.92], [11.14, 0.05, 2.49], [11.69, 2.33, 11.83], [10.09, 10.81, 10.9], [4.1, 1.96, 11.11], [7.12, 1.56, 8.84], [2.25, 1.18, 12.3], [9.94, 4.74, 0.73], [7.21, 0.74, 2.43], [0.43, 1.97, 9.31], [3.78, 12.66, 9.59], [3.13, 13.97, 0.1], [1.42, 3.96, 9.86], [5.24, 3.21, 0.92], [12.34, 11.72, 6.67], [8.67, 10.42, 4.03], [7.75, 5.83, 1.02]]}}, "density": {"method": "The volume that VASP's r²SCAN+rVV10 gave after the learned potential's quench.", "known_error": "It was about 4% under the measured density in 32 chalcogenide glasses and films.", "g_per_cm3": 2.73}, "thermal_conductivity": {"method": "Calculated by the harmonic theory of Allen and Feldman, in r²SCAN+rVV10 without spin, by our plane-wave PAW DFT code. That relaxed the cell's atoms again at its volume, to 0.003 eV/Å, and found its force constants by perturbation theory, at 300 eV and Γ. They were interpolated to 4×4×4 wavevectors. The long-ranged forces of the Born charges are left out in this cell, where the filled and empty levels at that k-point, which may be a defect's, lie within 0.5 eV, and the levels there are smeared by 0.05 eV. A mode's diffusivity sums its couplings to the others by the heat flux, and we gave that sum's delta function a Gaussian's standard deviation of 0.55 meV, which is four spacings of the lower half of the modes. The modes have Bose–Einstein statistics, and the structure is frozen at every temperature. Anharmonicity, the long free paths of sound waves, any electrons' heat and a film's interfaces are left out.", "known_error": "It usually reads low, and it failed its check on changes. For about 35 chalcogenide glasses and films at room temperature, it gave a median of about 0.75 of the measured value, and 0.6 to 1.15 for eight in ten. Most bulk selenides read about 0.7, as did Ge₂Sb₂Te₅, the best-measured film, while one laboratory's films and two Te-rich glasses mostly read high. It followed the changes among bulk Ge–Ga–Se glasses, but among like tellurides it did worse than assuming none. Other temperatures are unchecked, and many such glasses soften or crystallise below 600 K.", "at_300_k_w_per_m_k": 0.141, "along_x_y_and_z_at_300_k_w_per_m_k": [0.143, 0.142, 0.137], "by_temperature_w_per_m_k": {"100 K": 0.13, "150 K": 0.136, "200 K": 0.139, "250 K": 0.14, "300 K": 0.141, "400 K": 0.142, "500 K": 0.142, "600 K": 0.142}}, "run_times": ["r²SCAN+rVV10 relaxation, perturbation theory and Allen–Feldman sums in our DFT code (98 atoms): 579 s on 16 vCPUs (AMD EPYC)."]}